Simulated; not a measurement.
{"formula": "CsMgAsO4·6H2O", "space_group": "F-43m", "property": "Bader charges", "method": {"name": "r²SCAN, with Bader's analysis of the density", "program": "our DFT code", "known_error": "In our tests on over 100 crystals, our DFT code's and VASP's mean charges of an element differed by 0.01 e in the median, and by about 0.3 e at most, in perchlorates, where our DFT code's match a calculation with all the electrons."}, "notes": ["Sites are numbered by element in the order of the structure's list, and are given only where an element's atoms differ by 0.05 e or more.", "A Bader charge is not an oxidation state: in a salt it's usually smaller, and in an alloy it also counts how the atoms share the space.", "Our own script averages the atoms' charges, and gives any maximum of the density on a bond between two like atoms of a non-metal or metalloid to those atoms.", "The remaining notes are on the crystal's structure and ground state.", "The gap in r²SCAN is typically 20 to 30% too narrow, by our tests."], "structure": {"cell": {"a": 10.169}, "sites": [["Cs", "4a", 0, 0, 0], ["Mg", "4c", 0.25, 0.25, 0.25], ["H", "48h", 0.1938, 0.1938, 0.5102], ["As", "4b", 0.5, 0.5, 0.5], ["O", "16e", 0.5961, 0.5961, 0.5961], ["O", "24g", 0.0462, 0.25, 0.25]], "relaxed_in": "r²SCAN", "starting_structure": "a measured one from the Crystallography Open Database"}, "values": {"mean_charges_e": {"Cs": 0.92, "Mg": 1.79, "H": 0.64, "As": 2.8, "O": -1.32}, "charges_of_unlike_sites_e": {"O1": -1.27, "O2": -1.36}, "mean_basin_volumes_Å3": {"Cs": 41.9, "Mg": 4.6, "H": 1.6, "As": 7.9, "O": 18.1}}, "ground_state": {"method": "r²SCAN", "program": "our DFT code", "energy_above_hull_meV_per_atom": 0, "magnetic_order": "none"}, "notes_on_the_results": {"notes": ["The basins leave out 3% of the cell, where the density is under 0.001 electrons per bohr³."]}, "run_times": {"this_property": ["Our DFT code, r²SCAN single point with Bader charges (25 atoms, 6×6×6 k-mesh): 18 s on 4 vCPUs (AMD EPYC)."]}}